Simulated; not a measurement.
{"material": "amorphous C₅₉H₄₁ at 1.643 g/cm³", "nominal_atomic_percent": {"C": 59.0, "H": 41.0}, "how_its_cells_were_made": "Learned potentials (NEPs) cooled 6 melts of about 141 atoms (starting temperature 3800 to 4000 K) at 8.8 to 530 K/ps, at the stated density. Of several coolings of each, the amorphous one of lowest energy was annealed by the learned potential PET-MAD. The amorphous ones were 5 from NEP89. VASP, in r²SCAN+rVV10 without spin, then relaxed each glass's atoms at 0 K. Springs hindered gas molecules from forming while it was hot. The density is an input. So fast a quench leaves far more dangling bonds than a real film has, and the composition may really crystallise or unmix.", "remarks": ["Some of these results are doubtful; see the notes after them."], "cell": "Number 4 of 5. One cell's values scatter about the glass's.", "atoms_in_the_cell": {"C": 83, "H": 58}, "structure": {"method": "A learned potential's quench, last relaxed in r²SCAN+rVV10 by our DFT code.", "cubic_cell_side_angstrom": 10.217, "positions_angstrom": {"C": [[4.41, 2.8, 3.0], [2.57, 1.15, 9.46], [7.69, 3.83, 2.14], [1.81, 0.84, 4.28], [4.29, 8.51, 4.54], [4.46, 6.8, 9.45], [8.57, 5.04, 4.11], [0.73, 4.0, 1.54], [9.39, 0.75, 5.61], [1.05, 3.47, 0.35], [0.73, 0.07, 2.18], [8.42, 9.92, 7.7], [9.67, 9.9, 8.27], [4.68, 8.11, 7.1], [10.12, 8.7, 9.01], [6.61, 2.05, 9.48], [2.88, 4.96, 9.42], [2.57, 2.68, 7.53], [7.67, 8.52, 4.22], [2.65, 7.13, 2.71], [8.01, 2.47, 8.88], [5.94, 4.45, 7.55], [4.08, 7.15, 8.13], [8.43, 6.26, 4.87], [1.49, 1.82, 5.39], [4.26, 3.56, 5.66], [8.24, 0.75, 6.65], [9.29, 4.0, 4.57], [3.96, 5.62, 10.05], [1.54, 4.93, 2.32], [8.56, 2.08, 7.44], [6.54, 4.44, 8.96], [4.56, 4.92, 1.06], [4.45, 5.24, 2.42], [4.92, 9.55, 7.46], [7.96, 4.97, 2.78], [5.06, 3.6, 0.77], [7.33, 7.2, 4.52], [4.01, 6.59, 2.98], [7.89, 9.33, 10.01], [5.83, 1.09, 8.68], [0.2, 1.49, 6.07], [0.96, 9.0, 2.99], [5.71, 3.32, 9.65], [4.67, 2.53, 1.63], [2.74, 1.79, 6.34], [2.58, 2.49, 8.86], [3.03, 6.47, 7.52], [4.82, 7.25, 3.86], [9.06, 8.36, 10.09], [7.33, 9.32, 8.56], [1.29, 9.13, 9.54], [2.82, 6.86, 6.08], [4.63, 4.16, 3.37], [6.05, 10.06, 8.32], [5.77, 5.45, 5.23], [5.42, 7.61, 0.03], [4.15, 1.65, 4.12], [9.36, 6.54, 5.89], [2.36, 5.48, 8.23], [4.41, 1.17, 1.13], [3.52, 0.66, 0.22], [4.92, 4.41, 4.74], [3.46, 9.33, 3.48], [0.1, 7.64, 7.92], [9.21, 7.4, 6.94], [9.94, 8.25, 3.28], [8.99, 8.97, 3.94], [2.33, 8.43, 3.03], [3.81, 2.33, 5.42], [7.96, 3.97, 8.93], [1.69, 6.23, 2.04], [1.5, 0.35, 9.07], [10.11, 1.94, 7.48], [0.36, 0.73, 8.29], [6.32, 5.4, 6.5], [0.68, 0.17, 3.66], [9.46, 0.17, 4.22], [6.04, 6.64, 4.43], [8.97, 4.83, 8.89], [3.63, 8.15, 5.93], [2.39, 3.61, 9.88], [3.09, 0.54, 3.9]], "H": [[5.0, 10.09, 6.5], [4.88, 4.64, 7.76], [9.5, 3.13, 3.96], [0.35, 2.77, 10.13], [7.14, 9.09, 0.54], [1.59, 0.53, 1.72], [3.06, 3.33, 0.47], [8.25, 0.12, 0.02], [7.75, 2.87, 2.65], [1.78, 7.0, 5.8], [4.89, 1.49, 8.32], [1.37, 9.05, 0.4], [4.94, 0.4, 1.69], [3.99, 4.01, 6.59], [8.25, 7.87, 7.05], [9.5, 8.39, 0.87], [2.04, 4.52, 3.2], [3.2, 6.06, 5.43], [6.45, 7.27, 10.12], [7.15, 8.26, 8.32], [5.37, 8.65, 9.96], [3.49, 9.79, 0.27], [0.06, 5.96, 5.84], [0.35, 2.88, 7.77], [2.4, 3.69, 7.21], [10.0, 4.54, 8.85], [1.47, 5.05, 7.8], [4.0, 9.92, 7.91], [8.69, 7.34, 9.97], [2.9, 0.75, 6.62], [7.81, 5.91, 2.25], [9.69, 4.0, 5.58], [6.82, 1.63, 0.25], [5.15, 9.15, 4.8], [5.14, 1.17, 4.22], [5.2, 7.54, 1.1], [10.01, 0.13, 1.63], [1.41, 2.86, 5.03], [1.12, 6.65, 1.22], [4.17, 9.36, 2.64], [6.46, 5.42, 9.42], [4.85, 3.15, 9.0], [8.34, 2.9, 6.77], [9.99, 3.7, 1.96], [8.77, 2.1, 9.58], [6.89, 9.27, 4.14], [5.61, 7.68, 6.72], [2.08, 8.49, 9.14], [0.97, 7.98, 7.35], [5.96, 3.42, 7.17], [9.78, 7.24, 2.93], [7.24, 0.75, 6.2], [6.98, 6.21, 6.8], [0.41, 6.71, 8.39], [8.85, 0.83, 3.58], [7.42, 3.83, 1.1], [2.95, 8.98, 6.16], [8.75, 5.89, 8.88]]}}, "density": {"method": "It's an input.", "g_per_cm3": 1.64}, "pressure": {"method": "The static pressure at that density, in r²SCAN+rVV10 by our DFT code.", "known_error": "It was within 1.5 GPa of VASP's in 19 films. It depends on the quench, and isn't a prediction of a deposited film's stress.", "gpa": 0.9}, "thermal_conductivity": {"method": "Calculated by the harmonic theory of Allen and Feldman, in r²SCAN+rVV10 without spin, by our plane-wave PAW DFT code. That relaxed the cell's atoms again at its volume, to 0.003 eV/Å, and found its force constants by perturbation theory, at 500 eV and the k-point (¼, ¼, ¼). They were interpolated to 4×4×4 wavevectors. The long-ranged forces of the Born charges are left out in this cell, where the filled and empty levels at that k-point, which may be a defect's, lie within 0.5 eV, and the levels there are smeared by 0.05 eV. A mode's diffusivity sums its couplings to the others by the heat flux, and we gave that sum's delta function a Gaussian's standard deviation of 2.5 meV, which is four spacings of the lower half of the modes. The modes have Bose–Einstein statistics, and the structure is frozen at every temperature. Anharmonicity, the long free paths of sound waves, any electrons' heat and a film's interfaces are left out.", "known_error": "It failed its check, and can read far too low. For 17 films of silicon nitride, silicon and carbon at room temperature, it gave a median 0.7 of the measured value, and 0.4 to 1.0 for eight in ten. It told them apart no better than one constant does. Hydrogenated silicon came out at a third of the measured value, and a bulk diamond-like carbon at under a tenth. Three carbon films read 0.8 to 1.5 at room temperature, and 0.4 to 0.9 at 100 K.", "at_300_k_w_per_m_k": 0.798, "along_x_y_and_z_at_300_k_w_per_m_k": [0.722, 0.87, 0.802], "by_temperature_w_per_m_k": {"100 K": 0.287, "150 K": 0.447, "200 K": 0.586, "250 K": 0.702, "300 K": 0.798, "400 K": 0.941, "500 K": 1.04, "600 K": 1.1}}, "notes_on_the_results": {"remarks": ["1 of the 6 melts ended with crystallites or stacked layers, and is left out.", "The cells together hold free molecules, which a real film might lose: 1 C2H6, 1 CH4."]}, "run_times": ["r²SCAN+rVV10 relaxation, perturbation theory and Allen–Feldman sums in our DFT code (141 atoms): 634 s on 16 vCPUs (AMD EPYC)."]}